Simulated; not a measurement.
{"material": "amorphous Ba₀.₅Ge₀.₅O₁.₀₉N₀.₂₇ on GaN", "family": "amorphous insulators on GaN and silicon carbide", "design": {"channel": "GaN", "host": "Ba", "guest": "Ge", "share": 0.5, "nitrogen": 0.2}, "what": "band alignment of amorphous Ba₀.₅Ge₀.₅O₁.₀₉N₀.₂₇ on GaN(0001)", "method": "The line-up is the mean of 10 stacks in r²SCAN, and the insulator's edges are the median of 5 vibrating cells in dielectric-dependent PBE0. All were quenched with the learned potential PET-MAD. The channel's edges are HSE06's, with spin–orbit coupling. The code is our DFT code, but for the channel's lattice and spin–orbit shift and the permittivity, which are VASP's. The interfaces are abrupt, with no interlayer. A stack has a gap if r²SCAN gives it over 0.3 eV at its one k-point. The others are averaged in, and the barriers are unsound if they are the majority. The optical permittivity is from r²SCAN in VASP.", "check_against_measurements": {"summary": "Barriers for holes were compared with 18 photoemission values from three groups, mostly of simple oxides on GaN. A change of insulator within one group's values was 0.63 eV off, against 1.03 eV for predicting no change, but among the metal oxides alone it was hardly better than predicting no change. Barriers for electrons failed the same check (1.6 eV off, no better than no change), and oxynitrides, the interface's own dipole and the other properties are unchecked.", "properties": {"barrier for holes": {"bar": "missed, with an error in a change of 0.63 eV, where 0.5 was allowed and predicting no change gives 1.03", "least_change_taken_as_resolved": "0.65 eV"}}, "failed": {"barrier for electrons": "an error in a change of 1.63 eV, against a bar of 0.50 and 1.60 for predicting no change"}}, "known_limit": "Against 12 measured cases on GaN and SiC, ten of this method's conduction edges were within about 0.8 eV, as often high as low. MgO's was about 3 eV too low, and that of an oxide of Al and Ti 1.5 eV too high. So a change in the barrier for electrons between insulators was no better than predicting none.", "caveats": ["By our own rule, a cell is partly crystallised if its cations' strongest Bragg peak is over half a perfect crystal's. Glassy ones have 0.15 to 0.4 of it, and some lie between.", "The hybrid's gaps of these glasses can miss those of real films by about 2 eV either way. Silica's is 9.9 eV against a measured 8.9 (Afanas'ev and Stesmans, 2000), and MgO's barriers on GaN are 2.3 eV for holes and 0.1 for electrons, against a measured 1.2 and 2.8 (Supardan and colleagues, 2019)."], "percent_of_stacks_with_a_gap": 40.0, "channel_gap_ev": 3.154, "values": {"electron_barrier_ev": null, "hole_barrier_ev": null, "insulator_gap_ev": 4.775, "density_g_cm3": 4.748, "optical_permittivity": 3.247}, "standard_errors_of_sampling": {"electron_barrier_ev": 0.129, "hole_barrier_ev": 0.138, "insulator_gap_ev": 0.095, "density_g_cm3": 0.045, "optical_permittivity": 0.031}, "partly_crystallised_but_counted_with_the_rest": {"stacks": "0 of 10", "cells_of_the_glass": "0 of 5"}, "definitions": "The barrier for holes is the channel's valence edge less the insulator's, and that for electrons is the insulator's conduction edge less the channel's. By our own rule, the glass's valence edge passes over one filled level for every 20 anions, which in oxides usually puts it 0.2 to 0.7 eV under the highest, and with nitrogen can put it further. Its conduction edge passes over up to as many empty levels that are spread over fewer than ten atoms.", "notes_on_the_results": {"why_null": "Most of this design's stacks have no gap, so charge can cross their interfaces and pin the line-up. The mean barriers are left null, as are those of each stack with no gap."}, "run_times": ["r²SCAN and HSE06 on the channel's crystal in our DFT code (4 atoms): 11 s on 16 vCPUs (Intel Xeon).", "melt, quench and vibrations of the glass with PET-MAD, 6 runs (104 atoms): 1,590 to 1,900 s each on 4 vCPUs (AMD EPYC).", "r²SCAN relaxation of the glass in our DFT code, 5 runs (104 atoms): 403 to 1,474 s each on 16 vCPUs (AMD EPYC, Intel Xeon).", "levels of the glass in our DFT code, once with HSE06 and twice with dielectric-dependent PBE0, 5 runs (104 atoms): 392 to 840 s each on 16 vCPUs (AMD EPYC, Intel Xeon).", "r²SCAN relaxation of the glass in our DFT code, with no result: 1,217 s on 16 vCPUs (Intel Xeon).", "melt and quench of the insulator on the channel with PET-MAD, 10 runs (285 atoms): 791 to 2,849 s each on 16 vCPUs (AMD EPYC, Intel Xeon).", "r²SCAN relaxation of the stack in our DFT code, 10 runs (375 atoms): 544 to 3,599 s each on 16 vCPUs (AMD EPYC, Intel Xeon)."]}